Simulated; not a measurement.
{"formula": "ZrSnSb", "space_group": "P4/nmm", "property": "Mössbauer parameters", "of": {"nucleus": "119Sn"}, "method": {"name": "r²SCAN", "program": "dft", "known_error": "In our tests its isomer shifts missed 27 measured ones by 0.12 mm/s on average, and its splittings were typically a quarter off, and too large for tin(II)."}, "notes": ["The parameters are for atoms at rest. Velocities are for the γ ray of 23.87 keV. The splitting has the sign of eQVzz, for the excited level's tabulated quadrupole moment Q of −132 mb (Stone, IAEA, INDC(NDS)-0833, 2021).", "The isomer shift is against CaSnO₃ or SnO₂, from the density at the nucleus by a straight line that is fitted to the measured shifts of 27 sites. How well it ranks similar crystals hasn't been tested.", "Spin–orbit coupling is left out, which can move the gradients at and beside Sn and Sb. In our tests it moved some heavy elements' by next to nothing, and Bi's in Bi₂Se₃ by over half."], "values": {"sites": {"Sn": {"isomer_shift_mm_per_s": 1.87, "quadrupole_splitting_mm_per_s": 1.63, "Vzz_1e21_V_per_m2": -19.7, "asymmetry": 0, "Vzz_axis": "along c"}}}, "structure": {"origin_choice": 2, "cell": {"a": 4.032, "c": 8.854}, "sites": [["Zr", "2c", 0.25, 0.25, 0.2669], ["Sn", "2a", 0.75, 0.25, 0], ["Sb", "2c", 0.25, 0.25, 0.6165]], "relaxed_in": "r²SCAN", "starting_structure": "a calculated one from the Alexandria database"}, "ground_state": {"method": "r²SCAN", "program": "dft", "energy_above_hull_meV_per_atom": 2, "magnetic_order": "none"}, "notes_on_the_results": {"notes": ["By Löwdin's projections, Sn's valence shell holds 1.32 s and 2.81 p electrons, of which the p orbital along the axis of Vzz holds 1.15 electrons, and the two across it 0.83 each on average. These counts move charge from anions to cations, so they compare only between sites with like neighbours, and to about 0.03 electron. In our tests such counts followed large changes of a gradient, but not always those of about 10%. In a few test crystals an s electron was worth about +3.6 mm/s of shift, and a p electron −0.4."]}, "run_times": {"this_property": ["r²SCAN single point with electric field gradients (6 atoms, 2,700 k-points): 12 s on 16 vCPUs (AMD EPYC).", "r²SCAN single point with electric field gradients (6 atoms, 1,210 k-points): 16 s on 4 vCPUs (AMD EPYC).", "r²SCAN single point (6 atoms, 576 k-points): 15 s on 4 vCPUs (AMD EPYC).", "Together these used 5.3 vCPU-minutes."]}}